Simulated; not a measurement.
{"material": "monolayer MoS₂ on Ti₃C₂Cl₂", "family": "contacts to monolayer semiconductors", "design": {"channel": "MoS2", "contact": "Ti3C2Cl2", "face": null}, "system": "monolayer MoS₂ on Ti₃C₂Cl₂", "channel": "MoS₂", "contact": "Ti₃C₂Cl₂", "contact_structure": "chlorine-ended MXene", "contact_face": "(0001)", "method": "One unstrained sheet on a slab of the contact, relaxed in r²SCAN+rVV10 by our DFT code, with 0.1 eV of Gaussian smearing, from a structure that the learned potential PET-MAD had chosen and relaxed. The free sheet's HSE06 band edges, with spin–orbit shifts from r²SCAN in VASP, are placed by the electrostatic potential at the sheet's innermost atoms. The values are the cells' weighted mean.", "check_against_measurements": {"summary": "Against published spectra of 18 monolayers on clean conductors (such as those of Bruix et al.), hole barriers were 0.20 eV off (root mean square, and 0.64 at worst), and the change from one channel to another 0.13 eV off, while three monolayer transistors' electron barriers (Xing et al. and Liu et al.) were 0.16 to 0.63 eV under the calculated ones. The change from one contact to another is much less sure: in those spectra it was 0.23 eV off, no better than predicting no change (0.20), and in devices, mostly of thicker flakes that were calculated as one sheet, it was 0.34 eV off against 0.42, a gain that rests on one laboratory's series, with only 5 of 14 large calculated changes measured at half their size or more. One more measured contact gave no result, as its relaxation didn't settle. A later comparison, with one spectrum each of MoSSe, WSSe, PtTe₂, phosphorene, arsenene and PbI₂ (such as that of Sakano et al.), was worse: their hole barriers were 0.38 eV off (0.73 for phosphorene), and a change of channel 0.41 eV, against 0.73 for predicting none. Beyond those, only the dichalcogenides of Mo and W, PtSe₂, InSe and GaSe were compared. The other properties, the metallic compounds and most of the other contacts weren't.", "properties": {"electron barrier": {"bar": "missed, with an error of 0.23 eV in a change of contact in spectra, against 0.20 for predicting no change, though it met the bar in devices and, over all the spectra, for a change of channel", "least_change_taken_as_resolved": "0.45 eV"}, "hole barrier": {"bar": "missed, with an error of 0.23 eV in a change of contact in spectra, against 0.20 for predicting no change, though it met the bar in devices and, over all the spectra, for a change of channel", "least_change_taken_as_resolved": "0.45 eV"}}, "failed": {"a barrier's change between two contacts, against spectra": "an error in a change of 0.23 eV, against a bar of 0.40 and 0.20 for predicting no change, though it beat that against devices"}}, "limits": "This is an ideal, clean and static contact to an undoped sheet, unlike a metal that is evaporated straight onto one. The free sheet's edges are moved rigidly, which leaves out the contact's screening of the gap and the mixing of their states. Barriers read from transistors can be far lower. Only pure Fe, Co and Ni have spin, and no charge density wave is looked for. The sheet can shift one thin slab's work function by up to about 0.3 eV.", "definitions": "The electron barrier is the sheet's conduction edge less the Fermi level, and the hole barrier the Fermi level less its valence edge. The spacing is between the two facing planes of atoms. The work of separation parts the two without letting either relax.", "free_sheet": {"structure": "2H", "lattice_A": [3.172, 3.172], "ionisation_energy_eV": 6.305, "electron_affinity_eV": 4.228}, "values": {"electron_barrier_eV": 0.483, "hole_barrier_eV": 1.595, "work_function_of_slab_underside_eV": 4.537, "vacuum_level_change_on_adding_sheet_eV": 0.18, "rigid_work_of_separation_J_per_m2": 0.306, "spacing_between_outer_planes_A": 3.191}, "cells": [{"contact_thickness": "1 layer", "contact_strains": [-0.0003, -0.0003], "area_A2": 8.72, "weight": 1, "values": {"electron_barrier_eV": 0.483, "hole_barrier_eV": 1.595, "work_function_of_slab_underside_eV": 4.537, "vacuum_level_change_on_adding_sheet_eV": 0.18, "rigid_work_of_separation_J_per_m2": 0.306, "spacing_between_outer_planes_A": 3.191}, "largest_force_eV_per_A": 0.002, "structure_from_learned_potential": {"cell_A": [[3.172, 0.0, 0.0], [-1.586, 2.747, 0.0], [0.0, 0.0, 28.399]], "symbols": ["Mo", "S", "S", "Cl", "Ti", "C", "Ti", "C", "Ti", "Cl"], "positions_A": [[0.006, 1.825, 19.843], [0.005, 3.657, 21.399], [0.007, 3.658, 18.287], [-0.002, -0.001, 15.029], [-0.0, 1.832, 13.33], [1.585, 0.915, 12.289], [-0.001, 0.001, 11.016], [0.0, 1.832, 9.743], [1.586, 0.916, 8.699], [0.0, 0.0, 7.0]]}, "structure_after_dft": {"cell_A": [[3.172, 0.0, 0.0], [-1.586, 2.747, 0.0], [0.0, 0.0, 28.399]], "symbols": ["Mo", "S", "S", "Cl", "Ti", "C", "Ti", "C", "Ti", "Cl"], "positions_A": [[0.005, 1.827, 19.777], [0.005, 3.658, 21.333], [0.005, 3.658, 18.222], [0.0, -0.0, 15.031], [0.0, 1.832, 13.332], [1.586, 0.916, 12.31], [0.0, -0.0, 11.043], [0.0, 1.832, 9.775], [1.586, 0.916, 8.753], [0.0, 0.0, 7.053]]}}], "run_times": ["starting structure from the learned potential PET-MAD (10 atoms): 20 s on 16 vCPUs (AMD EPYC).", "r²SCAN+rVV10 relaxation in our DFT code (10 atoms): 40 s on 16 vCPUs (Intel Xeon).", "r²SCAN+rVV10 single point in our DFT code (10 atoms): 35 s on 16 vCPUs (AMD EPYC).", "r²SCAN+rVV10 single points on the whole and its two parts in our DFT code (10 atoms): 22 s on 16 vCPUs (Intel Xeon)."]}